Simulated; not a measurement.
{"formula": "K3NaTe2", "space_group": "Ibam", "property": "spin–orbit splittings at the band edges", "method": {"name": "r²SCAN with spin–orbit coupling", "program": "dft", "known_error": "In our tests on 11 semiconductors with no atom heavier than tellurium, r²SCAN's split-off energies were typically 5% under the measured ones (in Carrier and Wei, arXiv:cond-mat/0403409), while its gaps are usually too narrow, and its spin splittings have had only one test against measurement (Sakano et al., arXiv:1205.3005)."}, "notes": ["The bands, and so the gap, were made self-consistent with spin–orbit coupling, with no atom moved.", "The crystal has an inversion, which with time reversal keeps every level twofold, so no band's spins are split.", "The remaining notes are on the crystal's structure and ground state.", "The gap in r²SCAN+rVV10 is typically 20 to 30% too narrow, by our tests.", "With spin–orbit coupling a gap in r²SCAN+rVV10 is usually too narrow, so it needn't be nearer the real one than the gap without."], "values": {"r²SCAN_gap_without_the_coupling_eV": 2.56, "r²SCAN_gap_with_the_coupling_eV": 2.34, "valence_top_at": "Γ", "conduction_bottom_at": "Γ", "valence_spin_splitting_meV": 0, "valence_spin_splitting_coefficient_α_eV_Å": 0, "conduction_spin_splitting_meV": 0, "conduction_spin_splitting_coefficient_α_eV_Å": 0}, "structure": {"cell": {"a": 7.412, "b": 17.098, "c": 7.157}, "sites": [["K", "4a", 0, 0, 0.25], ["K", "8j", 0.2374, 0.3203, 0], ["Na", "4b", 0.5, 0, 0.25], ["Te", "8j", 0.2259, 0.6182, 0]], "relaxed_in": "r²SCAN+rVV10", "starting_structure": "a calculated one from the Alexandria database"}, "ground_state": {"method": "r²SCAN+rVV10", "program": "dft", "energy_above_hull_meV_per_atom": 38, "magnetic_order": "none"}, "notes_on_the_results": {"notes": ["Without the coupling, neither edge is a threefold level that lies clear of the other bands, so no split-off energy is given."]}, "run_times": {"this_property": ["r²SCAN single point, 2 runs (12 atoms): 14 s (24 k-points) and 25 s (96 k-points) on 4 vCPUs (Intel Xeon).", "r²SCAN single point with band energies (12 atoms, 24 k-points, bands at 45 k-points): 13 s on 16 vCPUs (Intel Xeon).", "r²SCAN single point with band energies (12 atoms, 24 k-points, bands at 5 k-points): 13 s on 4 vCPUs (Intel Xeon).", "r²SCAN+SOC single point with band energies (12 atoms, 24 k-points, with a search for the band edges over many further k-points): 28 s on 16 vCPUs (Intel Xeon).", "Together these used 14 vCPU-minutes."]}}